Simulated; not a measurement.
{"formula": "Tl2Cu2SnS4", "space_group": "Ibam", "property": "relaxed structure and ground state", "method": {"name": "SCAN", "program": "VASP 6.6.1", "in_general": "The crystal is relaxed with density functional theory in VASP, a plane-wave PAW code, using SCAN, a meta-GGA functional, with spin. DFT starts from a learned potential's guess (PET-MAD or PET-OMat) where that lies near the starting structure, and from the starting structure too where the guess goes far. A few collinear magnetic orders are tried wherever a moment survives, and the relaxation keeps the starting symmetry unless such an order lowers it. All this is at 0 K, for perfectly ordered crystals, without zero-point energy, spin–orbit coupling, a Hubbard U or long-range dispersion forces. VASP gives the energies, forces and stresses, and our own optimiser moves the atoms and the cell, with the stress corrected for the finite cutoff.", "caveats": ["Spin–orbit coupling, which is left out, may narrow or close this gap. In our tests on 202 insulators with thallium, pooled over methods from PBE and r²SCAN to hybrids and G₀W₀, it took 0.15 eV off the gap in the median, and up to 1.0."]}, "structure": {"cell": {"a": 5.241, "b": 11.509, "c": 13.617}, "sites": [["Tl", "8j", 0.238, 0.3794, 0], ["Cu", "8g", 0, 0.2738, 0.25], ["Sn", "4a", 0, 0, 0.25], ["S", "16k", 0.2339, 0.131, 0.145]], "relaxed_in": "SCAN", "starting_structure": "a measured one from the Crystallography Open Database", "before_relaxation": {"space_group": "Ibam", "cell": {"a": 5.379, "b": 11.268, "c": 13.413}, "sites": [["Tl", "8j", 0.2345, 0.3784, 0], ["Cu", "8g", 0, 0.2809, 0.25], ["Sn", "4a", 0, 0, 0.25], ["S", "16k", 0.2309, 0.1283, 0.1415]]}}, "values": {"volume_Å3_per_atom": 22.81, "density_g_per_cm3": 6.33, "formation_energy_eV_per_atom": -0.375, "band_gap_eV": 0.29, "least_direct_gap_eV": 0.71, "magnetic_order": "none"}, "measured": ["Measured at 175 K: a = 5.379 Å, b = 11.268 Å and c = 13.413 Å (McGuire et al., Chemistry of Materials, 2005; COD 4000522). The relaxed volume is 1.0% larger. In the measured cell, the relaxed fractional coordinates put every atom within 0.08 Å of its measured place. One Cu atom's 2 nearest Cu in the measured crystal lie at a mean of 2.78 Å, and in the relaxed one the same atoms lie at a mean of 2.68 Å. Either the calculation or the measurement may be at fault, since published coordinates are often much less sure than the cell."], "notes_on_the_results": {"notes": ["Relaxed Tl₂Cu₂SnS₄: space group Ibam, 18 atoms in the primitive cell, 22.81 Å³ per atom, 6.33 g/cm³", "Neighbours: Tl has 8 S at 3.27 to 3.51 Å and 1 Tl at 3.73 Å [TlS₈ cube]. Cu has 4 S (2 at 2.28 and 2 at 2.50 Å) and 2 Cu at 2.68 Å [CuS₄ tetrahedron, angles 98 to 122°]. Sn has 4 S at 2.41 Å [SnS₄ tetrahedron, angles 103 to 119°]. S has 2 Cu at 2.28 and 2.50 Å, 1 Sn at 2.41 Å and 4 Tl at 3.27 to 3.51 Å. The shortest Cu–Sn distance is 3.15 Å, Tl–Cu 3.82 Å and Tl–Sn 3.92 Å.", "Formation energy: −0.375 eV per atom, from hcp Tl (space group P6_3/mmc), fcc Cu (space group Fm-3m), grey Sn (space group Fd-3m) and orthorhombic S₈ (space group Fddd).", "Magnetism: no moments survive from a start with parallel spins.", "Band gap (SCAN): 0.29 eV, indirect, from a point near k = (0.35, 0, 0) to Γ. The least direct gap is 0.71 eV, at Γ. Spin–orbit coupling, which is left out, may narrow or close this gap. In our tests on 202 insulators with thallium, pooled over methods from PBE and r²SCAN to hybrids and G₀W₀, it took 0.15 eV off the gap in the median, and up to 1.0. Here k is in the reciprocal axes of the conventional cell."]}, "run_times": {"this_calculation": ["VASP, SCAN single point (18 atoms, 12 k-points, spin-polarised, light settings): 9.6 min on 4 vCPUs (AMD EPYC).", "VASP, SCAN single point (18 atoms, 96 k-points): 8.9 min on 16 vCPUs (AMD EPYC).", "The learned potential PET-OMat, finite-difference Hessian to precondition DFT's relaxation, 2 runs (18 atoms): 10 to 13 s each on 4 vCPUs.", "VASP, SCAN relaxation, 2 runs (18 atoms): 13 min (24 k-points, 4 steps) and 29 min (72 k-points, 3 steps) on 16 vCPUs (AMD EPYC).", "VASP, SCAN single point with band energies (18 atoms, 72 k-points, bands at 109 k-points): 35 min on 16 vCPUs (AMD EPYC).", "Together these used 23 vCPU-hours."]}}